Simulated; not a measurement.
{"film": "amorphous InGaZnO₄ of low density (5.24 g/cm³)", "defect": "one added H", "method": "Plane-wave PAW DFT in VASP 6.6.1, with the potentials In_d, Ga_d_GW, Zn, O and H, at 450 eV, in a periodic amorphous cell of about 72 metal atoms, made self-consistent at the one k-point (¼, ¼, ¼). Each run begins with a rough one in PBEsol, which in a charged cell gives a BRMIX warning, as it starts from neutral atoms. Every run is a single point at a structure that r²SCAN relaxed in our DFT code, in a cell that a learned potential had quenched. A defect's structure is a minimum from a search about one site. It needn't be the lowest there, nor its charge the stable one. The cell has one defect for about 100 O, and a uniform background cancels any charge. Its O are matched to the perfect film's by the least movement, which also names any vacant site, and a distance from the defect is from the nearest of that site and its H. The O K edge is the absorption of X-rays by one O's 1s electron, in the dipole approximation, as the mean of three polarisations. The cell is made self-consistent, without spin, with a whole 1s electron or half of one taken from that O and from the cell, in the meta-GGA r²SCAN or LAK. With that density held, the empty levels are found at four special k-points. A line's energy is its level, plus the cost in total energy of the whole hole in the same functional, plus one constant for each method, which puts crystalline ZnO's highest peak at 537.6 eV, the median of seven published spectra, which span 1.1 eV. Lines are Gaussians, 1 eV wide at half height, and there are no vibrations or excitations of a second electron. Everything is for 528 to 548 eV. The edge is where the cross-section first reaches 0.25 Mb, the mean energy is weighted by it, and a peak is a maximum that stands out by 3% of the highest. An initial-state shift is the depth of r²SCAN's 1s level with no hole, less the mean in the perfect cell. For that, the levels of the half of the atoms that lie furthest from the defect are aligned with the perfect cell's. The O is the hydroxyl's, or at a vacancy the one within 4 Å whose level the vacancy changes most, up or down. It's compared with the O at the same site of the perfect film. A film's spectrum would be the mean over all its O. The initial-state shifts aren't corrected for the charged defect's periodic images or background. In, Ga and Zn count as bonded to O within 2.65, 2.35 and 2.5 Å, and to H within 2.45, 2.2 and 2.25, and H to O within 1.3.", "film's_making": "The film is modelled by 8 cubic, periodic and stoichiometric cells of 168 atoms, with no surface and no hydrogen of their own. A learned potential cooled each from a melt, at 10 K/ps from 1,900 to 700 K, in a swollen box that it then released, which left it less dense, with wider voids. r²SCAN relaxed the cells to zero pressure, though a cube keeps a shear stress of about 1 GPa, and aged them: it put a vacancy (neutral, and +2) or a proton at each O, or a hydride beside each metal atom, relaxed, undid that and relaxed again, and kept any form that was over 0.04 eV lower with no O–O or metal–metal bond. A wider search can still find lower ones. A sputtered or ALD film isn't made so, and its structure may differ.", "known_errors": "At three sites in r²SCAN with a whole hole, a 3×3×3 mesh in place of the four k-points changed the cross-section by 1% on average, and moved the edge and peaks by at most 0.1 eV, though a faint peak can come or go. No larger cell was tried, and no second code has repeated a spectrum.", "lab_check": "Six measured peaks of crystalline β-Ga₂O₃, In₂O₃ and Mg(OH)₂ were compared with our nearest ones. On the scale that we had fixed beforehand, from the highest peaks of ZnO and MgO, r²SCAN's with a whole hole were 1.0 eV off on average, or 30% of the peaks' spacing, which misses our bar of 15%. That matched different peaks of MgO, so after seeing the spectra we set the scale here on ZnO alone. On it the miss is 0.5 eV (15%) with a whole hole in either functional, which is no fresh test. Half a hole does as well on the oxides, but gives no separate first peak in the hydroxide. The heights weren't checked, and we found no measured spectrum of a film like these or of a defect.", "series": "O K edges: added H atoms in amorphous InGaZnO₄ of low density (5.24 g/cm³)", "cell": {"name": "cell 4, site 157", "atoms_with_no_defect": "In24 Ga24 Zn24 O96", "side_Å": 13.5, "film's_density_g/cm³": 5.24}, "charge": "+1", "hydrogen_is": "a hydroxyl", "atoms_within_4_Å_of_the_defect_or_described_below,_by_their_numbers_in_this_cell,_xyz_in_Å": "H 168: 0.00 0.00 0.00; O 88: -0.39 0.16 0.87; Zn 55: -2.32 -0.05 0.58; O 89: 1.57 -1.85 0.54; In 21: 1.19 -0.63 2.19; Zn 52: -0.53 2.31 1.11; O 156: 1.96 0.36 -1.71; Zn 50: 2.22 1.66 -0.35; O 74: -0.20 -1.31 -2.47; In 18: 1.57 -1.99 -1.50; O 163: -2.26 1.91 0.25; O 83: 2.35 1.00 1.58; O 159: -0.66 1.86 -2.48; O 157: -2.83 -0.51 -1.42; O 137: 0.73 3.14 -0.05; Zn 64: -2.36 1.46 -1.78; In 3: 0.31 0.42 -3.46; Ga 36: -1.98 -1.71 -2.54; O 167: 0.22 0.14 3.87", "O": "atom 88", "is": "a hydroxyl's O", "neighbours_(and_how_many_O_each_metal_has)": "Zn at 1.97 Å (4 O), Zn at 2.17 Å (4 O), In at 2.20 Å (5 O); H at 0.970 Å", "from_the_defect_Å": 0.97, "in_the_perfect_film": "Zn at 1.85 Å (4 O), Zn at 1.96 Å (4 O), In at 2.04 Å (5 O)", "moved_from_there_Å": 0.17, "initial-state_shift_in_r²SCAN_eV": 1.44, "of_which_the_change_from_the_perfect_film_eV": 2.19, "absorption_in_the_perfect_film": {"cross-section_in_Mb_at_every_0.5_eV_from_528_eV": {"r²SCAN, whole hole": "0.00 0.00 0.00 0.00 0.01 0.05 0.14 0.29 0.47 0.53 0.61 0.80 0.91 0.96 0.91 0.83 0.74 0.61 0.51 0.52 0.53 0.54 0.53 0.52 0.51 0.51 0.48 0.42 0.39 0.41 0.46 0.48 0.48 0.48 0.47 0.45 0.43 0.45 0.50 0.50 0.49", "r²SCAN, half a hole": "0.00 0.00 0.00 0.01 0.04 0.09 0.18 0.32 0.41 0.43 0.55 0.74 0.90 0.94 0.99 1.07 1.00 0.80 0.70 0.65 0.61 0.60 0.59 0.60 0.64 0.65 0.58 0.50 0.47 0.52 0.55 0.55 0.56 0.56 0.53 0.48 0.48 0.54 0.56 0.58 0.55", "LAK, whole hole": "0.00 0.00 0.00 0.01 0.03 0.10 0.20 0.36 0.50 0.53 0.61 0.74 0.87 0.94 0.90 0.80 0.68 0.55 0.50 0.51 0.52 0.52 0.49 0.49 0.49 0.49 0.44 0.40 0.39 0.41 0.45 0.47 0.46 0.46 0.46 0.44 0.42 0.45 0.49 0.48 0.46"}, "peaks_in_eV_(and_Mb)": {"r²SCAN, whole hole": "534.5 (0.96), 538.5 (0.54), 544.2 (0.48)", "r²SCAN, half a hole": "535.5 (1.07), 540.3 (0.66), 544.4 (0.56)", "LAK, whole hole": "534.5 (0.94), 543.5 (0.47)"}, "edge_eV": {"r²SCAN, whole hole": 531.39, "r²SCAN, half a hole": 531.26, "LAK, whole hole": 531.17}, "mean_energy_eV": {"r²SCAN, whole hole": 538.87, "r²SCAN, half a hole": 539.06, "LAK, whole hole": 538.77}}, "absorption_with_the_defect": {"cross-section_in_Mb_at_every_0.5_eV_from_528_eV": {"r²SCAN, whole hole": "0.00 0.00 0.00 0.00 0.00 0.00 0.00 0.00 0.00 0.02 0.07 0.19 0.41 0.77 1.18 1.45 1.66 1.59 1.26 0.91 0.67 0.59 0.53 0.48 0.49 0.52 0.51 0.53 0.53 0.50 0.46 0.43 0.39 0.39 0.41 0.45 0.51 0.55 0.56 0.52 0.48", "r²SCAN, half a hole": "0.00 0.00 0.00 0.00 0.00 0.00 0.00 0.00 0.00 0.01 0.05 0.12 0.25 0.39 0.49 0.70 1.11 1.53 1.64 1.48 1.25 0.99 0.75 0.65 0.64 0.61 0.64 0.69 0.67 0.64 0.61 0.51 0.46 0.44 0.47 0.53 0.58 0.62 0.63 0.60 0.56", "LAK, whole hole": "0.00 0.00 0.00 0.00 0.00 0.00 0.00 0.00 0.00 0.03 0.11 0.24 0.47 0.90 1.32 1.43 1.52 1.45 1.19 0.86 0.62 0.55 0.51 0.46 0.48 0.51 0.52 0.51 0.50 0.48 0.45 0.42 0.38 0.39 0.41 0.44 0.49 0.52 0.53 0.50 0.45"}, "peaks_in_eV_(and_Mb)": {"r²SCAN, whole hole": "536.1 (1.68), 541.8 (0.53), 546.8 (0.56)", "r²SCAN, half a hole": "536.9 (1.65), 541.6 (0.69), 546.9 (0.63)", "LAK, whole hole": "536.1 (1.52), 541.0 (0.52), 546.8 (0.53)"}, "edge_eV": {"r²SCAN, whole hole": 533.66, "r²SCAN, half a hole": 534.01, "LAK, whole hole": 533.51}, "mean_energy_eV": {"r²SCAN, whole hole": 539.44, "r²SCAN, half a hole": 540.12, "LAK, whole hole": 539.33}}, "change_from_the_perfect_film_eV": {"edge": {"r²SCAN, whole hole": 2.26, "r²SCAN, half a hole": 2.75, "LAK, whole hole": 2.34}, "mean energy": {"r²SCAN, whole hole": 0.57, "r²SCAN, half a hole": 1.06, "LAK, whole hole": 0.56}}, "run_times": ["r²SCAN ground state, with core levels and field gradients, in VASP, 2 runs (168 to 169 atoms): 655 to 717 s each on 16 vCPUs (AMD EPYC).", "r²SCAN single point with a core hole, and its absorption at that density, in VASP, 2 runs (168 to 169 atoms): 2,916 to 3,622 s each on 16 vCPUs (AMD EPYC).", "r²SCAN single point with half a core hole, and its absorption at that density, in VASP, 2 runs (168 to 169 atoms): 2,886 to 3,506 s each on 16 vCPUs (AMD EPYC).", "LAK single point with a core hole, and its absorption at that density, in VASP, 2 runs (168 to 169 atoms): 1,929 to 2,504 s each on 16 vCPUs (AMD EPYC, Intel Xeon).", "LAK ground state, with core levels and field gradients, in VASP, 2 runs (168 to 169 atoms): 850 to 928 s each on 16 vCPUs (AMD EPYC)."]}